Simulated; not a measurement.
{"material": "amorphous SiO₂/largely crystalline HfO₂ with an oxide layer of 75% Y and 25% Sc", "family": "dipole layers between amorphous silica and largely crystalline hafnia", "design": {"dopant": "Y", "codopant": "Sc", "share": 25}, "added_cations_1e14_per_cm2": {"Sc": 1.81, "Y": 5.44}, "method": "Learned potentials made this structure. NEP89 quenched the two films, and PET-MAD relaxed them, and then, with every mass set to 25 u, melted the middle of the stack at 5000 K, held it at 3200 K for 4.5 ps, cooled it to 1400 K in 9 ps and then to 100 K, and relaxed it. r²SCAN at 500 eV (PAW, Γ point, dipole correction) then relaxed it for up to 12 steps, towards 0.12 eV/Å. Atoms tagged 0 stayed where the potentials put them, and those tagged 2 moved as one body. The undoped stacks' and crystalline oxides' values were calculated beforehand in the DFT code, with the same PAW files. A threshold shift is the vacuum step of a blank, which is the same stack with a layer of HfO₂, less this stack's.", "check_against_measurements": "This method missed its check: for six elements, differences between mean shifts were 0.32 V off, where 0.25 was allowed and predicting no change gives 0.44. That supports a large change's direction, and not its size. The other quantities are unchecked. Measured with Sc alone, in other stacks: −0.05 V for a whole film of its oxide, with fixed charge taken out (Adachi et al., ECS Transactions 11(4), 157, 2007). Measured with Y alone, in other stacks: −0.14 V for 0.1 nm of its oxide, and −0.22 V for 0.7 nm (Zheng et al., IEEE Transactions on Electron Devices, 2022).", "limits": "There is no silicon channel, gate metal or fixed charge, and the layer was put at the interface by hand. The potentials have no explicit long-range electrostatics. PET-MAD's energies favour large dipoles more than r²SCAN's do, so it probably exaggerates differences between layers. The slab's free faces can set its gap. The melt's height is fixed by an assumed volume for each oxide, which the added thickness mostly repeats.", "note": "This is one small glass. Its step scatters from glass to glass by 0.6 to 1.2 V, depending on the layer, so only the mean of many is a prediction. A state's shares are as the DFT code divides it among the atoms, and another division would give other shares.", "zero_of_the_shifts": "The blank only adds HfO₂ to HfO₂, which should shift nothing, yet its vacuum step lies 0.26 ± 0.05 V from that of the stack with no layer, for an unknown cause. So the zero of these shifts is unsure by about that much, and those from the blank were mostly more negative than the measured ones.", "threshold_shift_of_all_cells_V": {"mean": -0.371, "standard_error": 0.071, "cells": 128, "mean_from_the_stack_with_no_layer": -0.106}, "r2SCAN": {"vacuum_step_hafnia_less_silica_eV": 0.248, "slab_gap_eV": 3.757, "highest_filled_state_shares": {"O": 0.95, "Si": 0.0, "Hf": 0.04, "Y": 0.0, "Sc": 0.0}, "lowest_empty_state_shares": {"O": 0.23, "Si": 0.02, "Hf": 0.0, "Y": 0.02, "Sc": 0.73}, "threshold_shift_V": -2.102, "largest_force_left_eV_per_angstrom": 0.077, "dopants": {"Sc": {"effective_coordination_number": 4.03, "oxygen_bond_angstrom": 2.028, "share_of_its_oxygens_on_Si": 0.88, "share_of_its_oxygens_on_Hf": 0.0}, "Y": {"effective_coordination_number": 5.29, "oxygen_bond_angstrom": 2.284, "share_of_its_oxygens_on_Si": 0.46, "share_of_its_oxygens_on_Hf": 0.5}}, "Si_O_Si_bridges": 41, "oxygens_on_one_Si": 14, "O_O_bonds": 0}, "structure_from_the_learned_potentials": {"cell_angstrom": [10.5, 10.5, 29.0], "elements": "O O O O O O O O O O Si O O Si O Si O Si Si Si O O Si O Si Si O O O O O O O O O Si Si Si Si O O O O Si Si Si Si O O O O O O Si O Si Si Si O Si Si O O O Si O O O O O O O Hf O O Hf O O O Hf Hf O Hf O Hf Hf Hf Hf O Hf O O Hf O O O Hf Hf Hf O O O O O O O O O O O O Hf Hf O Hf Hf O O O Hf O O Hf O O O O O Hf O O O O O O Hf O O Hf O O O O Hf Y O O O Y O O Y Y Y O Y O O O O Sc O O Sc", "tags": "00000010100110011001011100111000000101111111001101010010101110101011111111121122221111221121212211222221111222121122121111112121212212212211222211111111111111111111", "positions_angstrom": [[5.554, 1.892, 6.285], [6.562, 4.452, 5.777], [10.26, 9.547, 7.722], [0.335, 1.472, 8.841], [4.855, 10.169, 7.649], [3.696, 0.195, 5.309], [9.353, 5.49, 12.259], [0.95, 10.071, 5.396], [9.148, 9.173, 12.118], [6.982, 8.707, 7.75], [5.445, 3.518, 6.579], [7.898, 9.172, 16.317], [3.554, 1.033, 12.053], [2.313, 3.588, 6.213], [0.058, 5.784, 7.988], [3.491, 7.433, 9.728], [1.121, 0.065, 12.995], [0.138, 5.9, 6.373], [1.889, 1.726, 8.445], [5.113, 9.129, 11.392], [4.656, 7.613, 8.554], [1.995, 7.275, 9.112], [9.058, 10.375, 16.295], [7.966, 3.447, 9.53], [2.177, 0.62, 5.769], [10.296, 10.442, 9.051], [5.146, 5.384, 12.768], [1.866, 2.609, 12.315], [9.125, 2.186, 11.56], [8.821, 9.131, 5.692], [3.919, 3.954, 6.121], [5.776, 3.847, 8.169], [0.394, 7.495, 6.024], [2.238, 0.575, 7.377], [6.264, 9.827, 5.509], [6.541, 1.11, 12.387], [7.304, 8.705, 6.137], [3.11, 2.37, 11.227], [0.604, 6.425, 9.388], [0.695, 7.582, 12.186], [8.768, 0.552, 9.426], [6.273, 5.227, 10.378], [2.778, 1.214, 14.629], [2.298, 1.169, 13.124], [7.601, 5.665, 6.219], [6.919, 4.729, 8.973], [8.22, 1.912, 10.18], [5.555, 10.308, 12.406], [7.612, 5.646, 7.842], [3.804, 6.082, 10.549], [9.173, 5.46, 5.772], [9.927, 7.447, 9.943], [2.057, 3.175, 7.76], [10.387, 9.056, 6.18], [0.45, 9.734, 10.343], [5.102, 0.3, 6.165], [4.838, 5.046, 11.205], [5.566, 8.991, 8.515], [1.18, 5.458, 13.566], [10.265, 8.482, 11.165], [5.129, 6.87, 13.518], [7.103, 7.134, 5.682], [3.63, 8.708, 10.774], [1.957, 2.213, 5.346], [0.423, 5.875, 12.216], [1.336, 4.87, 5.863], [5.962, 9.356, 10.03], [5.576, 7.832, 12.251], [4.174, 3.577, 11.103], [0.909, 5.449, 10.669], [2.794, 1.802, 9.755], [6.808, 1.389, 10.8], [5.128, 3.767, 17.349], [7.171, 3.971, 16.766], [8.345, 7.159, 20.018], [1.297, 7.299, 22.159], [4.787, 6.991, 20.116], [8.176, 4.645, 19.551], [8.296, 5.934, 23.635], [10.047, 4.634, 23.264], [4.799, 2.05, 22.162], [4.799, 5.931, 23.631], [10.088, 5.733, 19.469], [8.415, 1.822, 20.004], [1.302, 3.294, 17.848], [8.336, 8.339, 18.241], [6.545, 9.883, 23.261], [6.549, 4.638, 23.262], [9.901, 4.56, 17.695], [6.286, 0.695, 19.506], [6.545, 8.41, 21.869], [4.922, 2.188, 16.084], [1.296, 2.048, 22.163], [1.384, 7.029, 19.902], [1.295, 8.739, 23.684], [8.295, 0.681, 23.638], [3.667, 0.484, 16.249], [10.142, 0.595, 19.493], [10.045, 9.885, 23.262], [3.048, 3.16, 21.877], [10.047, 3.16, 21.876], [8.294, 8.74, 23.681], [4.8, 3.49, 23.688], [5.114, 4.659, 19.192], [2.646, 1.61, 17.782], [9.911, 9.89, 17.62], [10.16, 2.037, 18.128], [4.793, 0.681, 23.634], [10.047, 8.41, 21.872], [3.047, 8.411, 21.872], [6.472, 2.218, 18.324], [8.296, 7.298, 22.156], [3.141, 5.762, 19.439], [1.444, 9.776, 19.265], [4.796, 7.299, 22.157], [3.048, 4.634, 23.264], [1.277, 1.755, 20.072], [1.297, 5.93, 23.632], [7.938, 9.902, 19.34], [6.528, 5.998, 19.619], [9.804, 10.112, 14.85], [1.308, 6.796, 16.084], [1.469, 8.188, 17.916], [3.219, 7.172, 17.962], [8.298, 3.491, 23.688], [10.065, 7.273, 18.078], [10.044, 5.882, 21.676], [7.696, 0.537, 13.45], [8.297, 2.048, 22.164], [3.081, 4.371, 17.747], [1.296, 3.488, 23.691], [3.039, 0.632, 21.677], [1.285, 4.561, 19.494], [3.047, 5.883, 21.677], [10.042, 0.632, 21.678], [3.017, 0.638, 19.529], [4.796, 8.739, 23.685], [6.544, 0.633, 21.677], [8.356, 3.096, 18.255], [6.692, 7.195, 17.94], [1.294, 0.68, 23.636], [6.548, 5.882, 21.674], [6.549, 3.161, 21.874], [3.045, 9.886, 23.262], [1.027, 8.359, 14.591], [6.33, 7.124, 14.577], [1.166, 3.828, 15.928], [2.114, 9.399, 16.396], [7.011, 2.408, 15.174], [4.654, 1.784, 20.154], [9.566, 7.314, 14.662], [9.979, 5.231, 15.456], [5.022, 7.611, 16.49], [7.939, 8.536, 14.133], [4.939, 9.628, 15.774], [2.732, 5.268, 15.389], [8.695, 3.677, 14.308], [8.394, 1.323, 16.413], [4.666, 10.265, 18.614], [3.727, 7.13, 14.284], [8.25, 3.886, 12.493], [4.819, 5.295, 16.101], [6.375, 2.612, 13.0], [9.673, 0.534, 12.869]]}, "structure_after_r2SCAN": {"cell_angstrom": [10.5, 10.5, 29.0], "elements": "O O O O O O O O O O Si O O Si O Si O Si Si Si O O Si O Si Si O O O O O O O O O Si Si Si Si O O O O Si Si Si Si O O O O O O Si O Si Si Si O Si Si O O O Si O O O O O O O Hf O O Hf O O O Hf Hf O Hf O Hf Hf Hf Hf O Hf O O Hf O O O Hf Hf Hf O O O O O O O O O O O O Hf Hf O Hf Hf O O O Hf O O Hf O O O O O Hf O O O O O O Hf O O Hf O O O O Hf Y O O O Y O O Y Y Y O Y O O O O Sc O O Sc", "tags": "00000010100110011001011100111000000101111111001101010010101110101011111111121122221111221121212211222221111222121122121111112121212212212211222211111111111111111111", "positions_angstrom": [[5.554, 1.892, 6.285], [6.562, 4.452, 5.777], [10.26, 9.547, 7.722], [0.335, 1.472, 8.841], [4.855, 10.169, 7.649], [3.696, 0.195, 5.309], [9.26, 5.543, 12.065], [0.95, 10.071, 5.396], [9.079, 9.217, 12.005], [6.982, 8.707, 7.75], [5.445, 3.518, 6.579], [7.78, 9.265, 16.107], [3.541, 1.121, 12.097], [2.313, 3.588, 6.213], [0.058, 5.784, 7.988], [3.466, 7.453, 9.698], [1.081, 0.074, 12.881], [0.138, 5.9, 6.373], [1.889, 1.726, 8.445], [5.084, 9.131, 11.349], [4.656, 7.613, 8.554], [1.979, 7.317, 9.061], [8.939, 10.453, 16.12], [7.965, 3.46, 9.495], [2.177, 0.62, 5.769], [10.296, 10.442, 9.051], [5.075, 5.393, 12.72], [1.754, 2.618, 12.169], [9.082, 2.19, 11.487], [8.821, 9.131, 5.692], [3.919, 3.954, 6.121], [5.776, 3.847, 8.169], [0.394, 7.495, 6.024], [2.238, 0.575, 7.377], [6.264, 9.827, 5.509], [6.482, 1.14, 12.258], [7.304, 8.705, 6.137], [3.072, 2.386, 11.187], [0.594, 6.469, 9.358], [0.638, 7.601, 12.11], [8.759, 0.544, 9.371], [6.257, 5.217, 10.373], [2.573, 1.341, 14.586], [2.2, 1.23, 13.064], [7.601, 5.665, 6.219], [6.919, 4.729, 8.973], [8.203, 1.906, 10.113], [5.507, 10.331, 12.327], [7.612, 5.646, 7.842], [3.771, 6.094, 10.499], [9.173, 5.46, 5.772], [9.895, 7.48, 9.87], [2.057, 3.175, 7.76], [10.387, 9.056, 6.18], [0.463, 9.733, 10.318], [5.102, 0.3, 6.165], [4.793, 5.053, 11.162], [5.566, 8.991, 8.515], [1.049, 5.453, 13.473], [10.212, 8.503, 11.107], [5.044, 6.884, 13.447], [7.103, 7.134, 5.682], [3.601, 8.738, 10.726], [1.957, 2.213, 5.346], [0.333, 5.901, 12.126], [1.336, 4.87, 5.863], [5.973, 9.348, 10.016], [5.552, 7.826, 12.176], [4.118, 3.599, 11.026], [0.899, 5.477, 10.612], [2.828, 1.748, 9.727], [6.769, 1.38, 10.668], [4.999, 3.845, 17.13], [7.049, 4.059, 16.55], [8.206, 7.232, 19.777], [1.162, 7.373, 21.91], [4.66, 7.076, 19.86], [8.035, 4.715, 19.329], [8.162, 6.008, 23.386], [9.912, 4.708, 23.014], [4.664, 2.124, 21.913], [4.664, 6.005, 23.382], [9.946, 5.804, 19.244], [8.266, 1.875, 19.748], [1.174, 3.35, 17.66], [8.188, 8.401, 18.023], [6.41, 9.957, 23.012], [6.415, 4.712, 23.013], [9.767, 4.623, 17.499], [6.154, 0.783, 19.253], [6.41, 8.484, 21.62], [4.816, 2.257, 15.878], [1.161, 2.122, 21.914], [1.252, 7.115, 19.655], [1.161, 8.813, 23.435], [8.16, 0.755, 23.389], [3.598, 0.534, 16.111], [10.032, 0.67, 19.266], [9.91, 9.959, 23.013], [2.913, 3.234, 21.628], [9.912, 3.234, 21.626], [8.159, 8.814, 23.432], [4.665, 3.564, 23.439], [4.984, 4.724, 18.979], [2.504, 1.687, 17.57], [9.783, 9.958, 17.438], [10.035, 2.1, 17.905], [4.658, 0.755, 23.384], [9.912, 8.484, 21.623], [2.912, 8.486, 21.622], [6.343, 2.305, 18.086], [8.161, 7.372, 21.907], [3.028, 5.809, 19.22], [1.309, 9.851, 19.052], [4.661, 7.373, 21.908], [2.913, 4.708, 23.015], [1.157, 1.844, 19.822], [1.163, 6.004, 23.383], [7.745, 9.953, 19.099], [6.395, 6.066, 19.385], [9.737, 10.196, 14.707], [1.152, 6.886, 15.917], [1.332, 8.225, 17.731], [3.083, 7.201, 17.733], [8.163, 3.565, 23.439], [9.914, 7.334, 17.845], [9.909, 5.956, 21.427], [7.632, 0.592, 13.325], [8.162, 2.122, 21.914], [2.963, 4.418, 17.538], [1.161, 3.562, 23.442], [2.904, 0.706, 21.428], [1.155, 4.65, 19.275], [2.912, 5.957, 21.428], [9.908, 0.706, 21.429], [2.871, 0.704, 19.299], [4.662, 8.813, 23.436], [6.409, 0.707, 21.428], [8.233, 3.17, 18.036], [6.559, 7.263, 17.706], [1.159, 0.754, 23.387], [6.414, 5.957, 21.425], [6.415, 3.235, 21.625], [2.91, 9.96, 23.013], [0.928, 8.454, 14.441], [6.233, 7.162, 14.5], [1.03, 3.907, 15.757], [2.055, 9.443, 16.225], [6.891, 2.475, 14.997], [4.518, 1.832, 19.898], [9.443, 7.388, 14.455], [9.848, 5.322, 15.301], [4.86, 7.735, 16.334], [7.8, 8.591, 13.967], [4.845, 9.705, 15.484], [2.597, 5.353, 15.284], [8.577, 3.757, 14.133], [8.276, 1.4, 16.228], [4.501, 10.384, 18.253], [3.613, 7.193, 14.122], [8.163, 3.932, 12.324], [4.698, 5.387, 15.914], [6.302, 2.657, 12.813], [9.621, 0.574, 12.798]]}, "run_times": ["melt and quench of 2 cells with the learned potential PET-MAD, 64 runs (164 atoms): 2,374 to 6,176 s each on 4 vCPUs (AMD EPYC, Intel Xeon).", "r²SCAN relaxation, 128 runs (164 atoms): 116 to 1,543 s each on 16 vCPUs (AMD EPYC, Intel Xeon).", "HSE06 single point, 4 runs (164 atoms): 417 to 856 s each on 16 vCPUs (AMD EPYC, Intel Xeon)."]}